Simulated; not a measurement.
{"formula": "PbPd2O4", "space_group": "I4_1/a", "property": "electric field gradients and quadrupole couplings", "method": {"name": "r²SCAN", "program": "dft", "known_error": "In our tests on 74 crystals, 83 quadrupole couplings of various elements lay typically 10% from the measured ones, and within 25% four times in five, though small ones can be far off."}, "notes": ["The gradients are for atoms at rest. Vzz is the tensor's principal value of largest size. A coupling is the size of eQVzz/h, for the isotope's tabulated quadrupole moment Q (Stone, IAEA, INDC(NDS)-0833, 2021).", "Spin–orbit coupling is left out, which can move the gradients at and beside Pb. In our tests it moved some heavy elements' by next to nothing, and Bi's in Bi₂Se₃ by over half.", "We haven't compared a gradient at Pb with measurement, so the known error doesn't cover it."], "caution": "Some of these results are doubtful; see the notes after them.", "structure": {"origin_choice": 2, "cell": {"a": 5.83, "c": 10.066}, "sites": [["Pb", "4a", 0, 0.25, 0.125], ["Pd", "8d", 0, 0, 0.5], ["O", "16f", 0.1612, 0.0532, 0.3265]], "relaxed_in": "r²SCAN", "starting_structure": "a calculated one from the Materials Project"}, "values": {"sites": {"Pb": {"Vzz_1e21_V_per_m2": 18.2, "asymmetry": 0.0}, "Pd": {"Vzz_1e21_V_per_m2": null}, "O": {"Vzz_1e21_V_per_m2": -3.37, "asymmetry": 0.61, "Vzz_axis": "at 81° to its shortest bond (to Pd)", "isotope": "17O", "quadrupole_coupling_size_MHz": 2.09, "highest_NQR_line_MHz": 0.588}}}, "ground_state": {"method": "r²SCAN", "program": "dft", "energy_above_hull_meV_per_atom": 1, "magnetic_order": "none"}, "notes_on_the_results": {"notes": ["In 10²¹ V/m², Vzz comes out as −9.76 (asymmetry 0.71) at Pd. That isn't given as a value, since it's what is left of large parts that cancel, on which our codes have disagreed.", "By Löwdin's projections, O's p orbital along the axis of Vzz holds 1.67 electrons, and the two across it 1.61 each on average. These counts move charge from anions to cations, so they compare only between sites with like neighbours, and to about 0.03 electron. In our tests an imbalance of under 0.2 electron followed the gradient poorly.", "At Pb, a coarser mesh of k-points may change the gradient by up to a quarter, or by 0.04 × 10²¹ V/m² where it is small.", "The remaining notes are on the crystal's structure and ground state.", "Learned potentials relaxed some other structures of this formula and put them higher, and DFT didn't calculate them, so one may still be lower."]}, "run_times": {"this_property": ["r²SCAN single point with electric field gradients, 2 runs (14 atoms): 9 s (576 k-points) and 12 s (1,152 k-points) on 16 vCPUs (AMD EPYC).", "r²SCAN single point (14 atoms, 576 k-points): 12 s on 16 vCPUs (AMD EPYC).", "Together these used 8.8 vCPU-minutes."]}}